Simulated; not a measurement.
{"formula": "Er2HfS5", "space_group": "Pnma", "property": "point defect", "of": {"defect": "Er on Hf's site"}, "method": {"name": "HSE06 supercell at one k-point, with the atoms held where r²SCAN left them after a search in PBEsol, and corrected for its size, with the 4f electrons of Er held in the core, as many as Er³⁺ has", "program": "VASP 6.6.1, with our DFT code for the band gap and the permittivities, and pydefect 0.10.1 for the correction", "known_error": "This sort of defect wasn't checked systematically, but donors' levels deeper than 0.1 eV were 0.3 eV from measured ones on average, and anion vacancies' 0.5 eV; any level at which the 4f shell of Er gains or loses an electron is missing, and so is any charge that needs one; it binds localised holes less deeply than our study in r²SCAN, by up to 2 eV in the widest gaps."}, "notes": ["Charges from +1 to −1 were calculated, in a supercell of 64 atoms whose images lie 10.5 Å apart. There, at one mean-value k-point, away from Γ, VASP relaxed nine defect structures with PBEsol, and then, with r²SCAN, the best at each charge that the defect held. A relaxation stops, often at its first step in the second functional, once it is predicted to gain under 4 meV more in the first or 8 meV in the second, and that gain is counted. One that runs out of steps may have up to 50 meV left. The size correction (after Kumagai and Oba) uses a static permittivity of 16.8 to 19.1 by axis.", "This Er has no valence electron left to give once the defect's charge is −1, so at +1 the further holes are on the host's atoms. Only the nearest neighbours are listed, so longer bonds may be left out.", "The remaining notes are on the crystal's structure and ground state.", "Er is calculated as trivalent, with its 4f electrons held in the core, so their moment and levels are left out. Its PAW file is pslibrary's, regenerated with an added f projector that was set by agreement with VASP.", "The gap in r²SCAN is typically 20 to 30% too narrow, by our tests.", "The ground state's values with spin–orbit coupling are our DFT code's without it, plus the changes that VASP finds in r²SCAN, since our DFT code can't add it with our PAW files that hold 4f electrons in the core."], "caution": "Some of these results are doubtful; see the notes after them.", "values": {"host_band_gap_eV": 2.08, "stable_charges": [1, -1], "further_charges_may_be_stable": true, "transition_levels": [{"charges": "+1/-1", "above_valence_band_eV": 0.05, "below_conduction_band_eV": 2.03}]}, "structure": {"cell": {"a": 11.498, "b": 7.657, "c": 7.207}, "sites": [["Er", "8d", 0.1793, 0.003, 0.0191], ["Hf", "4c", 0.4951, 0.25, 0.0757], ["S", "4c", 0.2078, 0.25, 0.3081], ["S", "4c", 0.3193, 0.25, 0.8299], ["S", "4c", 0.497, 0.25, 0.4485], ["S", "8d", 0.0956, 0.036, 0.6598]], "relaxed_in": "r²SCAN", "starting_structure": "a calculated one from the Materials Project"}, "ground_state": {"method": "r²SCAN", "program": "our DFT code", "energy_above_hull_meV_per_atom": 25, "magnetic_order_without_4f_moments": "none"}, "notes_on_the_results": {"notes": ["VASP then ran HSE06 on three of the defect's structures and on the perfect cell, with the atoms held. Those are the states that were stable in r²SCAN or might become so, and the hybrid hasn't tested any other charge. The valence-band top is the perfect cell's highest level, moved by r²SCAN's step from its k-point to the true top, and the gap of 2.1 eV is HSE06's by our DFT code. These values leave out spin–orbit coupling, which narrows the ground state's gap by 0.05 eV. The 4f electrons of Er are held in the core, so any band edge, level or trapping that they would bring is left out.", "As the Fermi level rises through the gap, the defect's charge goes from +1 to −1. (+1/−1) lies 0.05 eV above the valence-band top and 2.03 eV below the conduction-band bottom. It takes more than one electron at once, but there the charge 0 lies 0.02 eV higher by a hydrogen-like estimate, so near that a negative U isn't shown.", "Counting from the valence-band top, the study from r²SCAN's energies, in the same gap, has (0/−1) at 0.06 eV. That study's energy at a charge of 0 isn't plain r²SCAN's, whose self-interaction tends to spread a carrier. The trapped hole's energy is taken from its orbital, as calculated in the same structure without that carrier.", "At a charge of −1, it has 7 S at 2.61 to 2.80 Å, where Hf had 7 S at 2.50 to 2.69 Å. At a charge of +1, it has 7 S at 2.49 to 2.79 Å, where Hf had 7 S at 2.50 to 2.69 Å, and lies 0.3 Å off the site, and two S have formed a bond of 2.14 Å.", "No starting structure put a second hole into the first one's distortion, so a state with two may lie lower than any here, which would deepen its level or add one.", "A charge of 0 came out stable in r²SCAN, and here its energy is only an estimate, so the level that skips it may be false.", "The level (+1/−1) lies so near the valence-band top that the charge +1 may not be stable."]}, "run_times": {"this_property": ["Our DFT code, r²SCAN single point (32 atoms, 18 k-points): 33 s on 4 vCPUs (Intel Xeon).", "Our DFT code, HSE06 single point (32 atoms, 18 k-points): 3.0 min on 32 vCPUs (Intel Xeon).", "Our DFT code, r²SCAN single point with band energies (32 atoms, 32 k-points, bands at 4 k-points): 16 s on 16 vCPUs (AMD EPYC).", "Our DFT code, r²SCAN DFPT Γ-point phonons, permittivity and Born charges with their ground state (32 atoms, 24 k-points, 144-point k-mesh for the field's response in a reduced basis): 31 min on 16 vCPUs (AMD EPYC).", "pydefect, finite-size charge corrections, 14 runs: 2 to 4 s each on 4 vCPUs, summing to 37 s.", "Its runs, timed or not, include those on the perfect crystal, and the semilocal search for the defect's structures."]}}